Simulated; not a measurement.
{"formula": "Rb2BiNpTe4", "space_group": "P2/m", "property": "effective masses", "method": {"name": "r²SCAN+rVV10 without spin–orbit coupling or phonons, as the bare bands' conductivity masses, averaged over each edge's carriers at 300 K", "program": "The DFT code and BoltzTraP2 26.3.1", "known_error": "We have no test on magnets or on f bands, whose masses depend strongly on the functional."}, "notes": ["A carrier's mass is the harmonic mean over directions.", "The distance to the next band is the least at one k-point, among the states within 0.1 eV of the edge.", "The moments are held in their order, which a real crystal may have lost at 300 K. Another order, even of nearly the same energy, can halve or double a heavy mass.", "Values are capped at 50 mₑ. A heavier mass is only rough, and the interpolation's noise can make it far too light.", "In reality an actinide's 5f bands are much changed by spin–orbit coupling and by correlation, which are left out, so the figures for any edge that is made of them are only a rough guide.", "The remaining notes are on the crystal's structure and ground state.", "A partly filled 5f shell has several states in r²SCAN, and a calculation can end in one that is up to 0.1 eV per atom above the lowest, with another gap and another ranking of the magnetic orders.", "The ground state's moments on neptunium are the spins alone, without the orbital moments that spin–orbit coupling brings. The real moments on neptunium, and their order, may be quite different, or they may vanish.", "The ground state's two gaps alone don't show whether spin–orbit coupling has inverted the bands.", "With moments on an open 5f shell, the gap in r²SCAN+rVV10 was typically one to two thirds of HSE06's in our tests, both without spin–orbit coupling, which may narrow them.", "With spin–orbit coupling a gap in r²SCAN+rVV10 is usually too narrow, unless the bands are inverted, so it needn't be nearer the real one than the gap without.", "r²SCAN+rVV10 can choose the wrong magnetic order, or give one to a crystal that really has none."], "caution": "Some of these results are doubtful; see the notes after them.", "structure": {"cell": {"a": 7.955, "b": 4.586, "c": 8.864, "beta": 107.33}, "sites": [["Rb", "1a", 0, 0, 0], ["Rb", "1e", 0.5, 0.5, 0], ["Bi", "1f", 0, 0.5, 0.5], ["Np", "1g", 0.5, 0, 0.5], ["Te", "2m", 0.2346, 0, 0.7056], ["Te", "2n", 0.2639, 0.5, 0.2929]], "relaxed_in": "r²SCAN+rVV10", "starting_structure": "a calculated one from the Alexandria database"}, "values": {"electron_mass_mₑ": 0.31, "electron_masses_by_direction_mₑ": {"along b": 0.17, "at 7° from a": 0.39, "at 7° from the normal to the ab plane": 0.9}, "electron_density_of_states_mass_mₑ": 0.54, "effective_density_of_conduction_states_at_300_K_per_cm3": 1e+19, "distance_to_the_next_conduction_band_of_its_spin_eV": 0.0, "hole_mass_mₑ": 2.2, "hole_masses_by_direction_mₑ": {"along [101]": 1.2, "along b": 1.9, "at 6° from [10−1]": "over 50"}, "hole_density_of_states_mass_mₑ": 2.3, "effective_density_of_valence_states_at_300_K_per_cm3": 8.5e+19, "distance_to_the_next_valence_band_of_its_spin_eV": 0.1}, "ground_state": {"method": "r²SCAN+rVV10", "program": "dft", "energy_above_hull_meV_per_atom": 6, "magnetic_order": "antiferromagnetic"}, "notes_on_the_results": {"notes": ["Spin–orbit coupling, which is left out, takes much of r²SCAN+rVV10's gap, so the real masses may be far from these, and even several times lighter.", "Holes: 1.25 mₑ along [101], 1.85 along b and 92 at 6° from [10−1], with a harmonic mean of 2.21. Their density-of-states mass, with all bands and valleys, is 2.26 mₑ. At the edge's own wavevector, the next band of its spin lies 0.18 eV lower. Among the states within 0.1 eV of the edge, that vertical distance falls to about 0.10 eV.", "The magnetic cell is twice as large as the crystal's primitive cell. That folds the bands, so the next band can be the same one, brought from another wavevector."]}, "run_times": {"this_property": ["r²SCAN+rVV10 single point with band energies, 6 runs (16 atoms, 64 k-points, spin-polarised): from 83 s (bands at 103 k-points) to 13 min (bands at 259 k-points) on 16 vCPUs, summing to 39 min.", "BoltzTraP2, band interpolation and Boltzmann transport (16 atoms, 14 bands, 615 irreducible k-points): 13 s on 4 vCPUs (AMD EPYC).", "Together these used 10 vCPU-hours."]}}